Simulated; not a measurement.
{"formula": "Na2Si3P3", "space_group": "C2/m", "property": "refractive index and optical absorption", "method": {"name": "r²SCAN by independent particles, moved to HSE06's gap, without excitons, local fields, phonons or spin–orbit coupling", "program": "dft", "known_error": "In our tests on 54 crystals with direct gaps over 1.2 eV, it missed the refractive index measured below the gap by 3% on average, while Abbe numbers were about a quarter too high, and absorption near the edge was often only half the measured."}, "notes": ["The onsets share the error of HSE06's gap. In our tests on 150 semiconductors to which it gave 1 to 4 eV, HSE06 missed the measured gap by 0.3 eV on average, and was up to about 1 eV too narrow in ionic ones.", "Coordinates of k are in the reciprocal axes of the conventional cell.", "The remaining notes are on the crystal's structure and ground state.", "The gap in r²SCAN is typically 20 to 30% too narrow, by our tests."], "caution": "Some of these results are doubtful; see the notes after them.", "structure": {"cell": {"a": 17.398, "b": 3.526, "c": 11.176, "beta": 93.9}, "sites": [["Na", "4i", 0.148, 0, 0.0408], ["Na", "4i", 0.1679, 0, 0.3578], ["Si", "4i", 0.0076, 0, 0.2182], ["Si", "4i", 0.0433, 0, 0.5854], ["Si", "4i", 0.3308, 0, 0.2384], ["P", "4i", 0.2455, 0, 0.8038], ["P", "4i", 0.3756, 0, 0.4363], ["P", "4i", 0.438, 0, 0.1365]], "relaxed_in": "r²SCAN", "starting_structure": "a guess, made by putting other elements into another crystal's structure, and relaxing or resizing it with learned potentials"}, "values": {"refractive_index_at_long_wavelengths": 2.8, "electronic_permittivity": 7.85, "refractive_index_at_589_nm": 3.15, "refractive_index_at_589_nm_by_polarisation": {"at 31° from c": 2.98, "at 35° from a": 3.11, "along b": 3.35}, "birefringence_at_long_wavelengths": 0.293, "birefringence_at_589_nm": 0.369, "abbe_number": null, "onset_of_direct_absorption_at_1_per_μm_eV": 2.23, "onset_above_band_gap_eV": 0.38, "onset_of_direct_absorption_at_10_per_μm_eV": 2.85, "direct_absorption_at_589_nm_per_μm": 0.41, "efficiency_of_an_ideal_solar_cell_0.5_μm_thick_by_direct_absorption_percent": 14.5}, "ground_state": {"method": "r²SCAN", "program": "dft", "energy_above_hull_meV_per_atom": 0, "magnetic_order": "none"}, "notes_on_the_results": {"notes": ["Every transition is moved up by 0.37 eV, which makes the least direct gap 2.02 eV, as in HSE06. The band gap in HSE06 is 1.85 eV, and without phonons nothing is absorbed between the two.", "The transition across r²SCAN's least direct gap, at the zone-boundary point k = (1, 0, −0.5), is forbidden or nearly so: its Kane energy 2|p|²/m is under 0.01 eV. The first transition at that point whose mean Kane energy is 1 eV or more lies 0.93 eV higher.", "Some polarisation reaches 1 per μm at 2.18 eV, and at 2.66 eV all of them do, a spread of 0.48 eV. The first polarisation lies along c and the last at 37° from a, 58° apart.", "Up to 9 eV, the mean ε₂, smoothed by 0.1 eV, has a peak of 17 at 5.0 eV.", "Light of 589 nm lies above the direct gap, so the index there is the real part of a complex one, which we haven't tested and which can change fast with the wavelength. The mean index rises by 0.3140 from 656 to 486 nm, for an Abbe number of 6.9, which doesn't count, since the crystal absorbs at or near those wavelengths.", "Sunlight (AM1.5G) offers 18.2 mA/cm² above the band gap of 1.85 eV, of which a film 500 nm thick on a mirror, with no reflection at its front, absorbs 10.3 by direct transitions. With only the radiative loss of a perfect absorber with that gap, a film's efficiency would be 14.5%."]}, "run_times": {"this_property": ["HSE06 single point with band energies (16 atoms, 60 k-points, bands at 5 k-points): 39 s on 16 vCPUs (Intel Xeon).", "r²SCAN single point with independent-particle optics (16 atoms, 60 k-points, 110 bands, k·p interpolation between the k-points): 76 s on 4 vCPUs (Intel Xeon).", "r²SCAN single point with independent-particle optics (16 atoms, 60 k-points, 1 k-point for the optics, 27 empty bands): 24 s on 4 vCPUs (Intel Xeon).", "Together these used 17 vCPU-minutes."]}}